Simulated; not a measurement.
{"formula": "ZrSe3", "space_group": "P2_1/m", "property": "refractive index and optical absorption", "method": {"name": "r²SCAN+rVV10 by independent particles, moved to HSE06's gap, without excitons, local fields, phonons or spin–orbit coupling", "program": "dft", "known_error": "In our tests on 54 crystals with direct gaps over 1.2 eV, it missed the refractive index measured below the gap by 3% on average, while Abbe numbers were about a quarter too high, and absorption near the edge was often only half the measured."}, "notes": ["Local fields would lower the index and the absorption most for light polarised perpendicular to its layers. In our tests on four layered semiconductors, that index less the one within the layers was 0.2 to 0.6 too high, so a large birefringence may be half the real one, and a small one many times too small or of the wrong sign.", "The onsets share the error of HSE06's gap. In our tests on 150 semiconductors to which it gave 1 to 4 eV, HSE06 missed the measured gap by 0.3 eV on average, and was up to about 1 eV too narrow in ionic ones.", "Coordinates of k are in the reciprocal axes of the conventional cell."], "caution": "Some of these results are doubtful; see the notes after them.", "values": {"refractive_index_at_long_wavelengths": 3.09, "electronic_permittivity": 9.57, "refractive_index_at_589_nm": 3.77, "refractive_index_at_589_nm_by_polarisation": {"perpendicular to the ab plane": 3.2, "along b": 4.02, "along a": 4.06}, "birefringence_at_long_wavelengths": 0.598, "birefringence_at_589_nm": 0.862, "abbe_number": null, "onset_of_direct_absorption_at_1_per_μm_eV": 1.64, "onset_above_band_gap_eV": 0.6, "onset_of_direct_absorption_at_10_per_μm_eV": 2.1, "direct_absorption_at_589_nm_per_μm": 10, "efficiency_of_an_ideal_solar_cell_0.5_μm_thick_by_direct_absorption_percent": 16.5}, "structure": {"cell": {"a": 5.438, "b": 3.762, "c": 9.494, "beta": 97.56}, "sites": [["Zr", "2e", 0.2144, 0.25, 0.3435], ["Se", "2e", 0.0445, 0.25, 0.8267], ["Se", "2e", 0.6141, 0.25, 0.8326], ["Se", "2e", 0.737, 0.25, 0.4456]], "relaxed_in": "r²SCAN+rVV10", "starting_structure": "a measured one from the Crystallography Open Database"}, "measured": ["The measured optical gap is 1.1 eV, for indirect transitions, at room temperature, from a Tauc plot of absorption, on a single crystal, taken here to be of the form with space group P2_1/m (Patel et al., Bulletin of Materials Science, 2005).", "A measured optical gap includes the effect of vibrations, which usually narrow it, by as much as 1 eV in the widest gaps. The exciton's binding lowers it too, and only some calculations include that. It can lie above a calculated one where the gap is indirect or forbidden, or where it is read from a Tauc plot, which depends on the kind of transition that is assumed."], "ground_state": {"method": "r²SCAN+rVV10", "program": "dft", "energy_above_hull_meV_per_atom": 0, "magnetic_order": "none"}, "notes_on_the_results": {"notes": ["Every transition is moved up by 0.48 eV, which makes the least direct gap 1.38 eV, as in HSE06. The band gap in HSE06 is 1.04 eV, and without phonons nothing is absorbed between the two.", "The transition across r²SCAN+rVV10's least direct gap, at the zone-boundary point k = (0.5, 0, 0), is forbidden or nearly so: its Kane energy 2|p|²/m is under 0.01 eV. The first transition at that point whose mean Kane energy is 1 eV or more lies 1.87 eV higher.", "Some polarisation reaches 1 per μm at 1.60 eV, and at 1.89 eV all of them do, a spread of 0.29 eV.", "Up to 8 eV, the mean ε₂, smoothed, has peaks of 17 at 4.4 eV and 10 at 6.0 eV.", "Light of 589 nm lies above the direct gap, so the index there is the real part of a complex one, which we haven't tested and which can change fast with the wavelength. The mean index doesn't rise from 656 nm to 486, where it is 3.66 and 3.44, so it has no Abbe number.", "Sunlight (AM1.5G) offers 46.1 mA/cm² above the band gap of 1.04 eV, of which a film 500 nm thick on a mirror, with no reflection at its front, absorbs 24.5. With only the radiative loss of a perfect absorber with that gap, a film's efficiency would be 16.5%. That counts only direct absorption. With so indirect a gap a real film also absorbs with a phonon's help, as silicon does, and could be far more efficient.", "Spin–orbit coupling, which is left out, narrows the band gap by 0.06 eV, and may move the onsets by as much.", "The remaining notes are on the crystal's structure and ground state.", "At its size, the gap in r²SCAN+rVV10 is typically 20 to 40% too narrow, by our tests, and can be under half the real one."]}, "run_times": {"this_property": ["HSE06 single point with band energies (8 atoms, 80 k-points, bands at 4 k-points): 60 s on 16 vCPUs (AMD EPYC).", "r²SCAN+rVV10 single point with independent-particle optics, 2 runs (8 atoms, 168 k-points): 19 s (1 k-point for the optics, 23 empty bands) and 7.9 min (46 empty bands) on 4 vCPUs (AMD EPYC).", "Together these used 49 vCPU-minutes."]}}